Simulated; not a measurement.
{"formula": "C6H16F4N2Si", "space_group": "P2_1", "property": "electric field gradients and quadrupole couplings", "method": {"name": "r²SCAN+rVV10", "program": "dft", "known_error": "In our tests on 74 crystals, 83 quadrupole couplings of various elements lay typically 10% from the measured ones, and within 25% four times in five, though small ones can be far off."}, "notes": ["The gradients are for atoms at rest. Vzz is the tensor's principal value of largest size. A coupling is the size of eQVzz/h, for the isotope's tabulated quadrupole moment Q (Stone, IAEA, INDC(NDS)-0833, 2021). A site's number counts its element's sites in the structure's order.", "Our tests had no ²H, and no ¹⁴N in a molecule. Where water or a CH₃, NH₃ or NH₄ group turns, a measured coupling is an average, and can be far smaller.", "The remaining notes are on the crystal's structure and ground state.", "In a crystal of molecules, the gap in r²SCAN+rVV10 was typically 35 to 45% narrower than by G₀W₀ in our tests."], "structure": {"cell": {"a": 6.218, "b": 10.468, "c": 7.549, "beta": 112.62}, "sites": [["N", "2a", 0.1997, 0, 0.1039], ["N", "2a", 0.2629, 0.1415, 0.4304], ["H", "2a", 0.0212, 0.3791, 0.8157], ["H", "2a", 0.0271, 0.0127, 0.4795], ["H", "2a", 0.0432, 0.0895, 0.8343], ["H", "2a", 0.0357, 0.2986, 0.3251], ["H", "2a", 0.0877, 0.6003, 0.7344], ["H", "2a", 0.1094, 0.4531, 0.1307], ["H", "2a", 0.1202, 0.6011, 0.0195], ["H", "2a", 0.0923, 0.2562, 0.5659], ["H", "2a", 0.2068, 0.8165, 0.9905], ["H", "2a", 0.2728, 0.8863, 0.3495], ["H", "2a", 0.31, 0.3365, 0.5079], ["H", "2a", 0.3578, 0.9359, 0.9164], ["H", "2a", 0.3582, 0.1155, 0.7288], ["H", "2a", 0.4097, 0.657, 0.3419], ["H", "2a", 0.4822, 0.8732, 0.1518], ["H", "2a", 0.4756, -0.0004, 0.618], ["Si", "2a", 0.415, 0.1489, 0.2334], ["C", "2a", 0.0112, 0.5385, 0.0642], ["C", "2a", 0.0661, 0.0492, 0.3596], ["C", "2a", 0.1274, 0.9426, 0.2531], ["C", "2a", 0.1697, 0.2669, 0.4588], ["C", "2a", 0.3201, 0.8997, 0.0363], ["C", "2a", 0.4329, 0.0999, 0.6213], ["F", "2a", 0.2026, 0.2479, 0.1082], ["F", "2a", 0.4036, 0.5369, 0.6372], ["F", "2a", 0.4158, 0.766, 0.6409], ["F", "2a", 0.478, 0.6449, 0.9358]], "relaxed_in": "r²SCAN+rVV10", "starting_structure": "a measured one from the Crystallography Open Database"}, "values": {"sites": {"N1": {"Vzz_1e21_V_per_m2": -5.99, "asymmetry": 0.09, "Vzz_axis": "at 69° to its shortest bond (to C)", "isotope": "14N", "quadrupole_coupling_size_MHz": 2.96, "highest_NQR_line_MHz": 2.29}, "N2": {"Vzz_1e21_V_per_m2": -6.0, "asymmetry": 0.05, "Vzz_axis": "at 68° to its shortest bond (to C)", "isotope": "14N", "quadrupole_coupling_size_MHz": 2.97, "highest_NQR_line_MHz": 2.26}, "H1": {"Vzz_1e21_V_per_m2": 2.63, "asymmetry": 0.06, "isotope": "2H", "quadrupole_coupling_size_MHz": 0.182, "highest_NQR_line_MHz": 0.139}, "H2": {"Vzz_1e21_V_per_m2": 2.71, "asymmetry": 0.08, "isotope": "2H", "quadrupole_coupling_size_MHz": 0.188, "highest_NQR_line_MHz": 0.144}, "H3": {"Vzz_1e21_V_per_m2": 2.82, "asymmetry": 0.07, "isotope": "2H", "quadrupole_coupling_size_MHz": 0.195, "highest_NQR_line_MHz": 0.149}, "H4": {"Vzz_1e21_V_per_m2": 2.83, "asymmetry": 0.08, "isotope": "2H", "quadrupole_coupling_size_MHz": 0.195, "highest_NQR_line_MHz": 0.15}, "H5": {"Vzz_1e21_V_per_m2": 2.65, "asymmetry": 0.06, "isotope": "2H", "quadrupole_coupling_size_MHz": 0.183, "highest_NQR_line_MHz": 0.141}, "H6": {"Vzz_1e21_V_per_m2": 2.66, "asymmetry": 0.07, "isotope": "2H", "quadrupole_coupling_size_MHz": 0.184, "highest_NQR_line_MHz": 0.141}, "H7": {"Vzz_1e21_V_per_m2": 2.78, "asymmetry": 0.09, "isotope": "2H", "quadrupole_coupling_size_MHz": 0.192, "highest_NQR_line_MHz": 0.149}, "H8": {"Vzz_1e21_V_per_m2": 2.73, "asymmetry": 0.09, "isotope": "2H", "quadrupole_coupling_size_MHz": 0.189, "highest_NQR_line_MHz": 0.146}, "H9": {"Vzz_1e21_V_per_m2": 2.74, "asymmetry": 0.05, "isotope": "2H", "quadrupole_coupling_size_MHz": 0.189, "highest_NQR_line_MHz": 0.145}, "H10": {"Vzz_1e21_V_per_m2": 2.67, "asymmetry": 0.05, "isotope": "2H", "quadrupole_coupling_size_MHz": 0.184, "highest_NQR_line_MHz": 0.141}, "H11": {"Vzz_1e21_V_per_m2": 2.76, "asymmetry": 0.06, "isotope": "2H", "quadrupole_coupling_size_MHz": 0.19, "highest_NQR_line_MHz": 0.146}, "H12": {"Vzz_1e21_V_per_m2": 2.81, "asymmetry": 0.07, "isotope": "2H", "quadrupole_coupling_size_MHz": 0.194, "highest_NQR_line_MHz": 0.149}, "H13": {"Vzz_1e21_V_per_m2": 2.71, "asymmetry": 0.07, "isotope": "2H", "quadrupole_coupling_size_MHz": 0.187, "highest_NQR_line_MHz": 0.144}, "H14": {"Vzz_1e21_V_per_m2": 2.8, "asymmetry": 0.07, "isotope": "2H", "quadrupole_coupling_size_MHz": 0.194, "highest_NQR_line_MHz": 0.149}, "H15": {"Vzz_1e21_V_per_m2": 2.83, "asymmetry": 0.06, "isotope": "2H", "quadrupole_coupling_size_MHz": 0.196, "highest_NQR_line_MHz": 0.15}, "H16": {"Vzz_1e21_V_per_m2": 2.75, "asymmetry": 0.09, "isotope": "2H", "quadrupole_coupling_size_MHz": 0.19, "highest_NQR_line_MHz": 0.147}, "Si": {"Vzz_1e21_V_per_m2": -1.61, "asymmetry": 0.25}, "C1": {"Vzz_1e21_V_per_m2": 3.34, "asymmetry": 0.15}, "C2": {"Vzz_1e21_V_per_m2": 3.08, "asymmetry": 0.31}, "C3": {"Vzz_1e21_V_per_m2": 3.06, "asymmetry": 0.29}, "C4": {"Vzz_1e21_V_per_m2": 3.39, "asymmetry": 0.16}, "C5": {"Vzz_1e21_V_per_m2": 3.52, "asymmetry": 0.05}, "C6": {"Vzz_1e21_V_per_m2": 3.42, "asymmetry": 0.09}, "F1": {"Vzz_1e21_V_per_m2": 11.7, "asymmetry": 0.08}, "F2": {"Vzz_1e21_V_per_m2": 11.8, "asymmetry": 0.08}, "F3": {"Vzz_1e21_V_per_m2": 11.6, "asymmetry": 0.15}, "F4": {"Vzz_1e21_V_per_m2": 11.4, "asymmetry": 0.16}}}, "ground_state": {"method": "r²SCAN+rVV10", "program": "dft", "energy_above_hull_meV_per_atom": 116, "magnetic_order": "none"}, "notes_on_the_results": {"notes": ["By Löwdin's projections, N1's p orbital along the axis of Vzz holds 1.50 electrons, and the two across it 1.18 each on average; N2's p orbital along the axis of Vzz holds 1.50 electrons, and the two across it 1.18 each on average. These counts move charge from anions to cations, so they compare only between sites with like neighbours, and to about 0.03 electron. In our tests such counts followed large changes of a gradient, but not always those of about 10%.", "The remaining notes are on the crystal's structure and ground state.", "Its volume ends 5% smaller than in the measured structure from which it began. The calculation leaves out thermal and zero-point expansion."]}, "run_times": {"this_property": ["r²SCAN+rVV10 single point with electric field gradients (58 atoms, 90 k-points): 26 s on 16 vCPUs (AMD EPYC).", "r²SCAN+rVV10 single point (58 atoms, 90 k-points): 36 s on 16 vCPUs (AMD EPYC).", "Together these used 17 vCPU-minutes."]}}